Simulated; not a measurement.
{"series": "surface segregation, as the strain changes (dopant: Bi; crystal: Si; face: (001)-2×1; cover: none)", "what_changes": "the strain", "about": "These values are gathered from the members' own records, and the series may have further members that aren't given here. A pair of members is compared in the methods that have both. The methods disagree on it if two put it in opposite orders, each by more than any stated margin, and it's otherwise too close to tell if one is within that margin. Signs are counted likewise. A percentage is null where the mean size is within the margin. Agreement between methods doesn't show that they're right.", "quantities": [{"quantity": "the segregation energy from a deep layer to the lowest site in the outermost layer of the atoms that it replaces, with any cover left in place, in eV", "methods_and_checks": ["Plane-wave PAW DFT on slabs in the DFT code, with no zero-point terms. The structures were relaxed with r²SCAN+rVV10, and any other method is a single point on those. This sort of step missed our check against measurements. Against 6 measured segregation enthalpies on Si(001) and Ge(001), r²SCAN+rVV10 was off by 0.29 eV on average (53% of their mean size), and too low in 4. On the same structures the error was 0.30 eV (53%) in HSE06-D3(BJ), 0.26 eV (47%) in rev-vdW-DF2, 0.28 eV (51%) in RPBE. Of 9 differences over 0.3 eV between those cases, r²SCAN+rVV10 had the right sign in 8, and was off by 0.39 eV (72%) on average. The references are all one laboratory's, from growth that may not have reached equilibrium, and no compound was checked. RPBE has no dispersion term, so can put a state that dispersion binds, as it does a large adsorbed molecule, far too high. The methods' agreement is therefore also counted without it. "], "members": [{"member": "strained by −3.0% in its plane", "note": "Its own record lists a doubt. On a finer k-mesh, r²SCAN+rVV10 gives -2.46 eV. The program warned of one of its states in HSE06-D3(BJ).", "r²SCAN+rVV10": -2.51, "HSE06-D3(BJ)": -2.38, "rev-vdW-DF2": -2.33, "RPBE": -2.41}, {"member": "strained by −1.5% in its plane", "note": "Its own record lists a doubt. On a finer k-mesh, r²SCAN+rVV10 gives -2.32 eV. Its deep reference's carrier lies at the surface, so the value depends on that depth. The program warned of one of its states in HSE06-D3(BJ).", "r²SCAN+rVV10": -2.4, "HSE06-D3(BJ)": -2.26, "rev-vdW-DF2": -2.23, "RPBE": -2.32}, {"member": "none", "note": "Its own record lists a doubt. Its deep reference's carrier lies at the surface, so the value depends on that depth. The program warned of one of its states in HSE06-D3(BJ).", "r²SCAN+rVV10": -2.27, "HSE06-D3(BJ)": -2.14, "rev-vdW-DF2": -2.12, "RPBE": -2.2}, {"member": "strained by +1.5% in its plane", "note": "Its own record lists a doubt. On a finer k-mesh, r²SCAN+rVV10 gives -2.05 eV. Its deep reference's carrier lies at the surface, so the value depends on that depth. The program warned of one of its states in HSE06-D3(BJ).", "r²SCAN+rVV10": -2.14, "HSE06-D3(BJ)": -2.01, "rev-vdW-DF2": -2.01, "RPBE": -2.07}, {"member": "strained by +3.0% in its plane", "note": "Its own record lists a doubt. In one of its states a bare dimer is flat, and the methods disagree on what that costs. Its deep reference's carrier is trapped far from the dopant, so the value depends on that depth. The program warned of one of its states in HSE06-D3(BJ).", "r²SCAN+rVV10": -2.01, "HSE06-D3(BJ)": -1.84, "rev-vdW-DF2": -1.88, "RPBE": -1.95}], "agreement": {"margin": 0.03, "all methods but RPBE": {"on_each_member's_sign": {"agree": 5, "disagree": 0}, "on_each_pair's_order": {"agree": 10, "disagree": 0}}, "all methods": {"on_each_member's_sign": {"agree": 5, "disagree": 0}, "on_each_pair's_order": {"agree": 10, "disagree": 0}}, "HSE06-D3(BJ) against r²SCAN+rVV10": {"on_each_member's_sign": {"agree": 5, "disagree": 0}, "on_each_pair's_order": {"agree": 10, "disagree": 0}, "mean_difference": 0.14, "mean_absolute_difference_as_percent_of_the_mean_size": 6.2, "mean_absolute_difference_in_changes_between_members_as_percent_of_their_mean_size": 7.1}, "rev-vdW-DF2 against r²SCAN+rVV10": {"on_each_member's_sign": {"agree": 5, "disagree": 0}, "on_each_pair's_order": {"agree": 10, "disagree": 0}, "mean_difference": 0.152, "mean_absolute_difference_as_percent_of_the_mean_size": 6.7, "mean_absolute_difference_in_changes_between_members_as_percent_of_their_mean_size": 11.1}, "RPBE against r²SCAN+rVV10": {"on_each_member's_sign": {"agree": 5, "disagree": 0}, "on_each_pair's_order": {"agree": 10, "disagree": 0}, "mean_difference": 0.076, "mean_absolute_difference_as_percent_of_the_mean_size": 3.4, "mean_absolute_difference_in_changes_between_members_as_percent_of_their_mean_size": 7.1}}}, {"quantity": "the segregation energy from a deep layer to the lowest site in the second outermost layer of the atoms that it replaces, with any cover left in place, in eV", "methods_and_checks": ["Plane-wave PAW DFT on slabs in the DFT code, with no zero-point terms. The structures were relaxed with r²SCAN+rVV10, and any other method is a single point on those. This sort of step missed our check against measurements. Against 6 measured segregation enthalpies on Si(001) and Ge(001), r²SCAN+rVV10 was off by 0.29 eV on average (53% of their mean size), and too low in 4. On the same structures the error was 0.30 eV (53%) in HSE06-D3(BJ), 0.26 eV (47%) in rev-vdW-DF2, 0.28 eV (51%) in RPBE. Of 9 differences over 0.3 eV between those cases, r²SCAN+rVV10 had the right sign in 8, and was off by 0.39 eV (72%) on average. The references are all one laboratory's, from growth that may not have reached equilibrium, and no compound was checked. RPBE has no dispersion term, so can put a state that dispersion binds, as it does a large adsorbed molecule, far too high. The methods' agreement is therefore also counted without it. "], "members": [{"member": "strained by −3.0% in its plane", "note": "Its own record lists a doubt. On a finer k-mesh, r²SCAN+rVV10 gives -0.72 eV. The program warned of one of its states in HSE06-D3(BJ).", "r²SCAN+rVV10": -0.78, "HSE06-D3(BJ)": -0.73, "rev-vdW-DF2": -0.73, "RPBE": -0.77}, {"member": "strained by −1.5% in its plane", "note": "Its own record lists a doubt. On a finer k-mesh, r²SCAN+rVV10 gives -0.64 eV. Its deep reference's carrier lies at the surface, so the value depends on that depth. The program warned of one of its states in HSE06-D3(BJ).", "r²SCAN+rVV10": -0.72, "HSE06-D3(BJ)": -0.67, "rev-vdW-DF2": -0.68, "RPBE": -0.72}, {"member": "none", "note": "Its own record lists a doubt. Its deep reference's carrier lies at the surface, so the value depends on that depth. The program warned of one of its states in HSE06-D3(BJ).", "r²SCAN+rVV10": -0.63, "HSE06-D3(BJ)": -0.59, "rev-vdW-DF2": -0.61, "RPBE": -0.65}, {"member": "strained by +1.5% in its plane", "note": "Its own record lists a doubt. On a finer k-mesh, r²SCAN+rVV10 gives -0.58 eV. Its deep reference's carrier lies at the surface, so the value depends on that depth. The program warned of one of its states in HSE06-D3(BJ).", "r²SCAN+rVV10": -0.61, "HSE06-D3(BJ)": -0.56, "rev-vdW-DF2": -0.65, "RPBE": -0.66}, {"member": "strained by +3.0% in its plane", "note": "Its own record lists a doubt. In one of its states a bare dimer is flat, and the methods disagree on what that costs. Its deep reference's carrier is trapped far from the dopant, so the value depends on that depth. The program warned of one of its states in HSE06-D3(BJ).", "r²SCAN+rVV10": -0.61, "HSE06-D3(BJ)": -0.54, "rev-vdW-DF2": -0.65, "RPBE": -0.66}], "agreement": {"margin": 0.03, "all methods but RPBE": {"on_each_member's_sign": {"agree": 5, "disagree": 0}, "on_each_pair's_order": {"agree": 5, "disagree": 1, "too_close_to_tell": 4}}, "all methods": {"on_each_member's_sign": {"agree": 5, "disagree": 0}, "on_each_pair's_order": {"agree": 5, "disagree": 1, "too_close_to_tell": 4}}, "HSE06-D3(BJ) against r²SCAN+rVV10": {"on_each_member's_sign": {"agree": 5, "disagree": 0}, "on_each_pair's_order": {"agree": 7, "disagree": 0, "too_close_to_tell": 3}, "mean_difference": 0.052, "mean_absolute_difference_as_percent_of_the_mean_size": 7.8, "mean_absolute_difference_in_changes_between_members_as_percent_of_their_mean_size": 13.3}, "rev-vdW-DF2 against r²SCAN+rVV10": {"on_each_member's_sign": {"agree": 5, "disagree": 0}, "on_each_pair's_order": {"agree": 5, "disagree": 0, "too_close_to_tell": 5}, "mean_difference": 0.006, "mean_absolute_difference_as_percent_of_the_mean_size": 5.7, "mean_absolute_difference_in_changes_between_members_as_percent_of_their_mean_size": 57.8}, "RPBE against r²SCAN+rVV10": {"on_each_member's_sign": {"agree": 5, "disagree": 0}, "on_each_pair's_order": {"agree": 7, "disagree": 0, "too_close_to_tell": 3}, "mean_difference": -0.022, "mean_absolute_difference_as_percent_of_the_mean_size": 3.9, "mean_absolute_difference_in_changes_between_members_as_percent_of_their_mean_size": 37.8}}}]}